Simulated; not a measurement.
{"subject": "Diffusion of one Cu adatom on monolayer MoTe₂", "series": ["Adatoms on monolayer MoTe₂, in which the adatom changes", "Cu adatoms on free-standing monolayers, in which the monolayer changes"], "substrate": "The cell has Mo₁₆Te₃₂ and one adatom, in 14.16 × 14.16 Å at 60°, and is 19.1 Å high. The sheet is free-standing, with no atom held, and its unstrained r²SCAN+rVV10 lattice constant is 3.540 Å. The clean slab was relaxed in each semilocal method, also from one random shake, which found nothing lower by over 0.02 eV.", "method": {"r²SCAN+rVV10": "Plane-wave PAW in the DFT code, with a cutoff of 450 eV (the middle of a smooth one), 2 × 2 k-points centred on Γ, Gaussian smearing of 0.01 eV extrapolated to zero, and a dipole correction. Spin is collinear, with a free moment. Each site and saddle is converged to 0.03 eV/Å on DFT's own forces, and each saddle's DFT curvature along its path is negative or nearly zero, unless a doubt says otherwise. Forces had an SCF tolerance of 1e-6 eV an atom, which is looser than the default. Each energy had the default, and the program's search for lower electronic states.", "rev-vdW-DF2": "Converged in the same way at its own lattice constant (-0.0%), with a cutoff of 420 eV. Its points began at r²SCAN+rVV10's, and it had no search of its own for other sites or paths.", "PBEsol": "Converged in the same way at its own lattice constant (-1.4%), with a cutoff of 420 eV. Its points began at r²SCAN+rVV10's, and it had no search of its own for other sites or paths.", "HSE06+D3(BJ)": "Single points on r²SCAN+rVV10's structures, at 420 eV, with the search for lower electronic states. D3 has its published weights, under which its coefficients can jump along a path, so the barriers are HSE06's without it. Only each route's highest saddle was repeated.", "search": "The learned potential PET-MAD-S v1.6.0, corrected to this case's 14 r²SCAN+rVV10 points, proposed the structures. From 8 unlike places it found 2 sites and traced 2 paths between sites. Exchange with the surface's atoms isn't covered. Every energy here is DFT's, but which sites a saddle joins, and the stability of each point in other directions, rest on that corrected potential.", "left_out": "The energies have no zero-point or thermal part, and no spin–orbit coupling. The cell is neutral, and the surface has no defects but those named."}, "known_errors": ["Against 87 measured barriers on flat faces, mostly of metals, r²SCAN+rVV10's median error is 26% (0.08 eV), more often too high than too low, which misses our mark of 20%. Between cases that share an adatom or a substrate and differ by over 0.1 eV, it has the right order in 169 of 186 pairs, with a mean error of 47% of the mean difference. The measurements have errors too, and those of different laboratories sometimes differ severalfold. Only 9 of them aren't on metals (Ge(001), Si(001), TiO2(110), graphene), and there the median error is 31% (0.09 eV), or 26% in PBEsol.", "Against 26 measured adsorption energies of metal atoms, nearly all on metals, r²SCAN+rVV10's median error is 26% (0.53 eV; always guessing the measured median gives 15%), and it binds too strongly in 21. That misses our mark of 10%.", "A harder search from other starts, begun on another potential, was made for 10 random cases of this sort. It changed 1 of 8 barriers by over 0.03 eV (+0.03 eV), and 1 more had a value in only one of the searches. Rearranged structures are only met by chance, and it met one over 0.1 eV below the usual search's lowest in none of those cases. In one its lowest site was 0.4 eV (15%) higher.", "In 5 random cases on sheets, a wider cell changed barriers by a mean of 0.01 eV (2% of their mean size) and at most 0.02 eV, and adsorption energies by a mean of 0.03 eV (1% of their mean size) and at most 0.08 eV. In 1 case the larger cell gave no barrier."], "meanings": "An adsorption energy is from the clean slab and the free atom, and is negative where the atom binds. A barrier for hopping is the highest saddle on the lowest route that was found from the adatom's lowest site to a copy of it, less that site's energy. A structure counts as rearranged, and not as a site, if an atom of the slab has left its place, or if the adatom lies over 2 Å below where it would touch the slab from above (by covalent radii).", "doubts": ["Some of these results are doubtful; see the notes after them."], "energies_eV": {"barrier for hopping, in the easiest direction": {"r²SCAN+rVV10": 0.386, "rev-vdW-DF2": 0.219, "PBEsol": 0.333, "HSE06": 0.287}, "adsorption energy": {"r²SCAN+rVV10": -1.753, "rev-vdW-DF2": -1.355, "PBEsol": -1.747, "HSE06+D3(BJ)": -1.614}}, "agreement_between_methods": ["The barrier for hopping spans 0.167 eV among these 4 methods, or 55% of their mean size.", "The adsorption energy spans 0.398 eV among these 4 methods, or 25% of their mean size.", "They agree on the sign of each energy that more than one of them gives."], "rates_per_second": {"about": "At 25, 100, 250 and 400 °C, for crossing one copy of that saddle from the site that its barrier counts from, by transition-state theory with no tunnelling or recrossing. Every method takes r²SCAN+rVV10's prefactors, which treat the adatom alone, on a held slab, as a quantum harmonic oscillator. The prefactors haven't been checked against measurements, and an error of 0.1 eV in a barrier changes a rate 49-fold at 25 °C and 5.6-fold at 400 °C.", "hopping, in the easiest direction": {"prefactor": "6.2e12, 6.1e12, 6.0e12, 6.0e12 (from vibrations of 4.0, 4.7 and 4.7 THz at the site, and 3.9 and 3.9 THz across the saddle)", "r²SCAN+rVV10": "1.8e6, 3.7e7, 1.2e9, 7.8e9", "rev-vdW-DF2": "1.2e9, 6.7e9, 4.7e10, 1.4e11", "PBEsol": "1.5e7, 1.9e8, 3.7e9, 1.9e10", "HSE06": "8.7e7, 8.1e8, 1.0e10, 4.3e10", "fastest_over_slowest": "6.7e2, 1.8e2, 41, 18"}}, "routes_in_r²SCAN+rVV10": {"barrier for hopping, in the easiest direction": "Routes of this height span the whole plane. On the corrected potential one of them has 2 moves, of 2.1 and 2.1 Å, and advances by (-1.8, -3.1) Å."}, "sites_and_saddles_in_r²SCAN+rVV10": {"lowest site": {"place": "the site above Mo", "nearest_neighbours_A": "3 Te at 2.47, 1 Mo at 2.94", "height_over_the_clean_slab's_outermost_atom_A": 1.22, "most_displaced_atom_of_the_slab": "Te, by 0.13 Å", "adatom's_Bader_charge_e": 0.14, "adatom's_Hirshfeld_moment_muB": 0.21, "cell's_moment_muB": 1.0, "highest_filled_and_lowest_empty_level_at_the_sampled_k_points_from_the_vacuum_eV": {"r²SCAN+rVV10": [-4.09, -3.74], "HSE06+D3(BJ)": [-4.12, -3.45]}, "atoms_around_the_adatom_A": "Cu 0.00 0.00 0.00; Te -1.88 1.08 -1.18; Te 1.88 1.08 -1.18; Te 0.00 -2.17 -1.18; Mo 0.00 0.00 -2.94; Te 0.00 4.12 -1.20; Te 3.56 -2.06 -1.20; Te -3.56 -2.06 -1.20"}, "saddle of the hop": {"energy_over_the_lowest_site_eV": 0.386, "place": "1.0 Å from the site above Mo", "nearest_neighbours_A": "2 Te at 2.51", "height_over_the_clean_slab's_outermost_atom_A": 1.73, "most_displaced_atom_of_the_slab": "Te, by 0.05 Å", "adatom's_Bader_charge_e": 0.12, "adatom's_Hirshfeld_moment_muB": 0.3, "cell's_moment_muB": 1.0, "highest_filled_and_lowest_empty_level_at_the_sampled_k_points_from_the_vacuum_eV": {"r²SCAN+rVV10": [-4.18, -3.79], "HSE06+D3(BJ)": [-4.12, -3.47]}, "adatom's_rough_share_of_the_motion_along_the_path": 0.96, "atoms_around_the_adatom_A": "Cu 0.00 0.00 0.00; Te -0.92 1.56 -1.73; Te 0.89 -1.58 -1.73; Te 2.64 1.53 -1.71; Te -2.66 -1.53 -1.71; Mo 0.87 0.50 -3.50"}, "other site 1": {"energy_over_the_lowest_site_eV": 0.181, "place": "a hexagon's centre", "nearest_neighbours_A": "3 Te at 2.57", "height_over_the_clean_slab's_outermost_atom_A": 1.56, "most_displaced_atom_of_the_slab": "Te, by 0.04 Å", "adatom's_Bader_charge_e": 0.14, "adatom's_Hirshfeld_moment_muB": 0.21, "cell's_moment_muB": 1.0, "highest_filled_and_lowest_empty_level_at_the_sampled_k_points_from_the_vacuum_eV": {"r²SCAN+rVV10": [-4.18, -3.83]}, "atoms_around_the_adatom_A": "Cu 0.00 0.00 0.00; Te -1.79 -1.03 -1.53; Te 1.79 -1.03 -1.53; Te 0.00 2.07 -1.53; Mo 0.00 -2.05 -3.33; Mo 1.77 1.02 -3.33; Mo -1.77 1.02 -3.33"}}, "clean_surface": {"band_edges_on_a_Γ_centred_3x3_mesh_from_the_vacuum_eV": {"r²SCAN+rVV10": [-5.07, -3.9], "HSE06+D3(BJ)": [-5.21, -3.7]}, "the_same_at_the_k_points_of_the_adatom's_runs,_which_can_miss_the_edges": {"r²SCAN+rVV10": [-5.17, -3.78], "HSE06+D3(BJ)": [-5.31, -3.57]}}, "free_atom": {"moment_muB": {"r²SCAN+rVV10": 1.0, "rev-vdW-DF2": 1.0, "PBEsol": 1.0, "HSE06+D3(BJ)": 1.0}}, "notes_on_the_results": {"doubts": ["For the saddle of the hop, the program warned in HSE06+D3(BJ) that it couldn't confirm the electronic state as the lowest."]}, "run_times": ["r²SCAN+rVV10 scan of a sheet's lattice constant in the DFT code (3 atoms): 17 s on 8 vCPUs (AMD EPYC).", "r²SCAN+rVV10 relaxation of a clean slab (48 atoms): 219 s on 16 vCPUs (AMD EPYC).", "search for sites and paths on the learned potential PET-MAD-S v1.6.0 (49 atoms): 74 s on 8 vCPUs (AMD EPYC).", "r²SCAN+rVV10 single points that steer the search in the DFT code, 4 runs (49 atoms): 81 to 220 s each on 16 vCPUs (AMD EPYC, AMD EPYC 9755, Intel Xeon, Intel Xeon 6975P-C).", "search for sites and paths on the learned potential PET-MAD-S v1.6.0, corrected to the DFT points so far, 2 runs (49 atoms): 101 to 104 s each on 8 vCPUs (AMD EPYC, Intel Xeon).", "r²SCAN+rVV10 points that settle a minimum, and its search for lower states, in the DFT code, 2 runs (49 atoms): 211 to 337 s each on 16 vCPUs (AMD EPYC).", "r²SCAN+rVV10 points that settle a saddle, and its search for lower states, in the DFT code (49 atoms): 1,212 s on 16 vCPUs (Intel Xeon).", "r²SCAN+rVV10 single point of a clean slab, with the search for lower states, in the DFT code (48 atoms): 441 s on 16 vCPUs (Intel Xeon).", "r²SCAN+rVV10 states of a free atom in the DFT code (1 atoms): 31 s on 8 vCPUs (AMD EPYC).", "r²SCAN+rVV10 single point of a clean slab, for its band edges, in the DFT code (48 atoms): 10 s on 32 vCPUs (Intel Xeon).", "r²SCAN+rVV10 single points for the adatom's vibrations in the DFT code, 2 runs (49 atoms): 226 to 271 s each on 16 vCPUs (AMD EPYC).", "rev-vdW-DF2 scan of a sheet's lattice constant in the DFT code (3 atoms): 22 s on 8 vCPUs (AMD EPYC).", "rev-vdW-DF2 relaxation of a clean slab, 2 runs (48 atoms): 20 to 241 s each on 16 vCPUs (Intel Xeon 6975P-C, Intel Xeon Platinum 8488C).", "rev-vdW-DF2 single point of a clean slab, with the search for lower states, in the DFT code (48 atoms): 79 s on 16 vCPUs (AMD EPYC).", "rev-vdW-DF2 states of a free atom in the DFT code (1 atoms): 23 s on 8 vCPUs (AMD EPYC).", "rev-vdW-DF2 points that settle a minimum, and its search for lower states, in the DFT code, 2 runs (49 atoms): 192 to 296 s each on 16 vCPUs (AMD EPYC, Intel Xeon).", "rev-vdW-DF2 points that settle a saddle, and its search for lower states, in the DFT code (49 atoms): 537 s on 16 vCPUs (Intel Xeon).", "PBEsol scan of a sheet's lattice constant in the DFT code (3 atoms): 17 s on 8 vCPUs (AMD EPYC).", "PBEsol relaxation of a clean slab, 2 runs (48 atoms): 15 to 191 s each on 16 vCPUs (AMD EPYC, Intel Xeon).", "PBEsol single point of a clean slab, with the search for lower states, in the DFT code (48 atoms): 82 s on 16 vCPUs (Intel Xeon).", "PBEsol states of a free atom in the DFT code (1 atoms): 11 s on 8 vCPUs (AMD EPYC).", "PBEsol points that settle a minimum, and its search for lower states, in the DFT code, 2 runs (49 atoms): 259 to 358 s each on 16 vCPUs (AMD EPYC).", "PBEsol points that settle a saddle, and its search for lower states, in the DFT code (49 atoms): 415 s on 16 vCPUs (Intel Xeon 6975P-C).", "HSE06+D3(BJ) single point of a clean slab, with the search for lower states, in the DFT code (48 atoms): 46 s on one H100.", "HSE06+D3(BJ) states of a free atom in the DFT code (1 atoms): 22 s on 8 vCPUs (AMD EPYC).", "HSE06+D3(BJ) single point of a clean slab, for its band edges, in the DFT code (48 atoms): 9 s on one H100.", "HSE06+D3(BJ) single points, with the search for lower states, in the DFT code (49 atoms): 187 s on one H100."]}